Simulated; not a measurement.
{"formula": "Na2LiIrCl6", "space_group": "R3", "property": "band gap", "method": {"name": "HSE06, without phonons or spin–orbit coupling, but for the values that name the coupling", "program": "dft", "known_error": "We have no test on such crystals, and in our tests on nine compounds of Pd, Pt or Ir without moments, none an oxide, fluoride or chloride, HSE06 missed the measured gap by 0.3 eV on average, either way."}, "notes": ["If this gap lies between the filled and the empty d levels of Ir, excitations within that shell can absorb light far below it.", "HSE06's band edges were sought on its k-mesh, at points where the ground state's bands lie at or near their edges, and where its own levels pointed to a narrower gap. So a place that symmetry doesn't fix is usually taken from those bands, and is only rough.", "The change that spin–orbit coupling makes to the gap is from HSE06 made self-consistent with it.", "Coordinates of k are in the reciprocal axes of the conventional cell."], "values": {"band_gap_eV": 3.87, "gap_type": "direct", "valence_top_at": "near k = (0.15, 0.3, 1.01)", "conduction_bottom_at": "near k = (0.15, 0.3, 1.01)", "least_direct_gap_eV": 3.87, "band_gap_with_spin_orbit_eV": 3.69, "least_direct_gap_with_spin_orbit_eV": 3.69}, "structure": {"cell": {"a": 6.448, "c": 19.741}, "sites": [["Na", "3a", 0, 0, 0], ["Na", "3a", 0, 0, 0.4931], ["Li", "3a", 0, 0, 0.1703], ["Ir", "3a", 0, 0, 0.826], ["Cl", "9b", 0.0109, 0.7088, 0.897], ["Cl", "9b", 0.0157, 0.3095, 0.7576]], "relaxed_in": "r²SCAN", "starting_structure": "a calculated one from the Alexandria database"}, "ground_state": {"method": "r²SCAN", "program": "dft", "energy_above_hull_meV_per_atom": 20, "band_gap_eV": 2.64, "band_gap_with_spin_orbit_eV": 2.45, "magnetic_order": "none"}, "notes_on_the_results": {"notes": ["The valence bands are as high at the zone-boundary point k = (0.5, 0, 0.5), to within 0.01 eV."]}, "run_times": {"this_property": ["HSE06 single point with band energies, 2 runs (10 atoms): 20 s (16 k-points, bands at 4 k-points) and 30 s (50 k-points, bands at 5 k-points) on 16 vCPUs (Intel Xeon).", "HSE06+SOC single point with band energies (10 atoms, 16 k-points, bands at 4 k-points): 3.1 min on 16 vCPUs (Intel Xeon).", "Together these used 62 vCPU-minutes."]}}